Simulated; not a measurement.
{"formula": "TiNiSb", "space_group": "F-43m", "property": "relaxed structure and ground state", "method": {"name": "LAK", "program": "VASP 6.6.1", "in_general": "The crystal is relaxed with density functional theory in VASP, a plane-wave PAW code, using LAK, a meta-GGA functional, with spin. DFT starts from a learned potential's guess (PET-MAD or PET-OMat) where that lies near the starting structure, and from the starting structure too where the guess goes far. A few collinear magnetic orders are tried wherever a moment survives, and the relaxation keeps the starting symmetry unless such an order lowers it. All this is at 0 K, for perfectly ordered crystals, without zero-point energy, spin–orbit coupling, a Hubbard U or long-range dispersion forces. VASP gives the energies, forces and stresses, and our own optimiser moves the atoms and the cell, with the stress corrected for the finite cutoff."}, "structure": {"cell": {"a": 6.004}, "sites": [["Ti", "4a", 0, 0, 0], ["Ni", "4c", 0.25, 0.25, 0.25], ["Sb", "4b", 0.5, 0.5, 0.5]], "relaxed_in": "LAK", "starting_structure": "a measured one from the Crystallography Open Database", "before_relaxation": {"space_group": "F-43m", "cell": {"a": 5.878}, "sites": [["Ti", "4a", 0, 0, 0], ["Ni", "4c", 0.25, 0.25, 0.25], ["Sb", "4b", 0.5, 0.5, 0.5]]}}, "values": {"volume_Å3_per_atom": 18.04, "density_g_per_cm3": 7.01, "formation_energy_eV_per_atom": -0.433, "band_gap_eV": 0.0, "magnetic_order": "antiferromagnetic", "net_spin_moment_μB_per_formula_unit": 0.0, "largest_atomic_spin_moment_μB": 0.55}, "measured": ["Measured at an unlisted temperature: a = 5.878 Å (Acta Physica Polonica, A 44, 147, 1973; COD 1539550). The relaxed volume is 6.6% larger."], "notes_on_the_results": {"notes": ["Relaxed TiNiSb: space group F-43m, 3 atoms in the primitive cell, 18.04 Å³ per atom, 7.01 g/cm³", "Neighbours: Ti has 4 Ni at 2.60 Å and 6 Sb at 3.00 Å. Ni has 4 Ti at 2.60 Å and 4 Sb at 2.60 Å. Sb has 4 Ni at 2.60 Å and 6 Ti at 3.00 Å.", "Formation energy: −0.433 eV per atom, from ω-Ti (space group P6/mmm, ferrimagnetic in LAK, unlike the real metal; LAK puts this form 16 meV per atom lower than hcp Ti), ferromagnetic fcc Ni (space group Fm-3m) and rhombohedral Sb (space group R-3m).", "Magnetism: antiferromagnetic, with no net moment. Spins are opposed in half of the Ti–Ti pairs at 4.25 Å and in all at 6.00 Å. The spins form alternating (111) layers, 3.5 Å apart. The moments within atomic spheres, whose radii are about 0.4 of each atom's shortest bond and so grow with it, are Ti ±0.55, Ni ±0.05 μB.", "This is the lowest state found from seven collinear starts. On the structure relaxed from parallel spins, rougher runs with fewer k-points give the states these energies in meV per Ti, by the share of Ti–Ti pairs that are opposed: this order (half at 4.24 Å), −13.7; parallel (0.3 μB on Ti), −1.7; no moments, 0; 2/3 at 4.24 Å (0.2 μB on Ti), +0.8. With each relaxed and with the full k-points, this state lies 15.6 meV per Ti below the state without moments.", "This order strains the crystal by up to 0.3%, which is averaged out in the structure above.", "Band gap (LAK): none, so it is a metal. The density of states at the Fermi level, averaged over about 0.1 eV, is 0.69 per eV per atom."]}, "run_times": {"this_calculation": ["VASP, LAK single point, 9 runs (light settings): from 64 s (3 atoms, 432 k-points) to 45 min (6 atoms, 216 k-points, spin-polarised) on 4 vCPUs, summing to 2.1 h.", "VASP, LAK single point (6 atoms, 1,372 k-points, spin-polarised): 30 min on 16 vCPUs (Intel Xeon).", "The learned potential PET-OMat, finite-difference Hessian to precondition DFT's relaxation, 7 runs: from 8 s to 13 s (both of those: 3 atoms) on 4 vCPUs, summing to 77 s.", "VASP, LAK relaxation, 5 runs (3 atoms, 3 steps): from 5.4 min to 8.1 min (both of those: 7×7×7 k-mesh, spin-polarised) on 4 vCPUs, summing to 37 min.", "VASP, LAK relaxation, 2 runs (3 steps): 2.7 min (3 atoms, 14×14×14 k-mesh) and 56 min (6 atoms, 1,372 k-points, spin-polarised) on 16 vCPUs.", "VASP, LAK single point with band energies (6 atoms, 1,372 k-points, bands at 150 k-points, spin-polarised): 25 min on 16 vCPUs (AMD EPYC).", "Together these used 42 vCPU-hours."]}}